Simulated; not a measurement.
{"formula": "C3H5N5O3Zn", "space_group": "Cc", "property": "band gap under pressure", "method": {"name": "r²SCAN+rVV10, from cells of slightly less and more volume with the shape and atoms relaxed, at 0 K", "program": "dft", "known_error": "In our tests of r²SCAN on nine mostly stiff crystals without moments, the gap's dE/d ln V was on average 1.0 eV from the measured one and its dE/dP 7 meV per GPa, though a soft crystal's error per GPa can be many times that."}, "notes": ["The remaining notes are on the crystal's structure and ground state.", "The gap in r²SCAN+rVV10 is typically 20 to 30% too narrow, by our tests."], "structure": {"cell": {"a": 9.452, "b": 9.374, "c": 7.844, "beta": 113.2}, "sites": [["Zn", "4a", 0.0001, 0.0876, -0.0004], ["C", "4a", 0.0308, 0.3573, 0.8279], ["C", "4a", 0.2758, 0.2197, 0.2597], ["C", "4a", 0.3125, 0.0143, 0.6742], ["O", "4a", 0.1713, 0.3396, 0.89], ["O", "4a", 0.1874, 0.3143, 0.2716], ["O", "4a", 0.2642, 0.1327, 0.6071], ["N", "4a", 0.2169, 0.0934, 0.175], ["N", "4a", 0.3651, 0.4183, 0.6506], ["N", "4a", 0.4309, 0.2451, 0.3338], ["N", "4a", 0.4461, 0.4035, 0.8494], ["N", "4a", 0.4678, 0.0137, 0.2503], ["H", "4a", 0.0417, 0.4348, 0.2476], ["H", "4a", 0.0444, 0.1535, 0.3749], ["H", "4a", 0.2961, 0.3303, 0.6046], ["H", "4a", 0.2962, 0.4936, 0.125], ["H", "4a", 0.3753, 0.347, 0.8951]], "relaxed_in": "r²SCAN+rVV10", "starting_structure": "a measured one from the Crystallography Open Database"}, "values": {"gap_slope_with_pressure_meV_per_GPa": -45.8, "gap_slope_with_log_volume_eV": 1.46, "least_direct_gap_slope_with_log_volume_eV": 1.06, "hydrostatic_bulk_modulus_GPa": 31.9}, "ground_state": {"method": "r²SCAN+rVV10", "program": "dft", "energy_above_hull_meV_per_atom": 60, "band_gap_eV": 5.04, "magnetic_order": "none"}, "notes_on_the_results": {"notes": ["With 2% less and more volume (steps of 0.02 in ln V), and the shape and atoms relaxed, the pressure changes by +0.64 and −0.63 GPa, which is a bulk modulus of 31.9 GPa. Each 1% of volume changes a by 0.20%, b by 0.14% and c by 0.87%, and the angles too.", "The r²SCAN+rVV10 gap changes by −32 meV when squeezed and by +26 meV when stretched, so dE/d ln V is 1.46 eV and dE/dP is −45.8 meV per GPa.", "The least direct gap changes by −22 meV when squeezed and by +20 meV when stretched, so its dE/d ln V is 1.06 eV and its dE/dP is −33.3 meV per GPa."]}, "run_times": {"this_property": ["r²SCAN+rVV10 relaxation in a fixed cell, 9 runs (34 atoms, 128 k-points): from 23 s (2 steps) to 61 s (5 steps) on 16 vCPUs (AMD EPYC), summing to 6.4 min.", "r²SCAN+rVV10 single point with band energies, 3 runs (34 atoms, 36 k-points, bands at 48 k-points): 15 to 16 s each on 16 vCPUs (AMD EPYC), summing to 47 s.", "Together these used 1.9 vCPU-hours."]}}